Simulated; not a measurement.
{"formula": "Ag2Ru2O7", "space_group": "C2/m", "property": "band gap", "method": {"name": "HSE06, without phonons or spin–orbit coupling", "program": "dft", "known_error": "In our one test on a magnet of a 4d or 5d metal HSE06's gap was about 2 eV wider than the measured one, and in 44 magnetic insulators of 3d metals it missed by 0.7 eV on average."}, "notes": ["Whether the gap is direct is judged in the zone of the magnetic cell, which is twice as large as the crystal's primitive cell and folds its bands.", "An atomic sphere holds only a third to three quarters of a 4d or 5d ion's spin.", "The remaining notes are on the crystal's structure and ground state.", "r²SCAN can choose the wrong magnetic order, or give one to a crystal that really has none."], "caution": "Some of these results are doubtful; see the notes after them.", "values": {"band_gap_eV": 1.51, "gap_type": "indirect", "least_direct_gap_eV": 1.54, "sizes_of_the_largest_moments_within_atomic_spheres_μB": {"Ru": 0.74, "O": 0.18}}, "structure": {"cell": {"a": 6.342, "b": 9.671, "c": 5.59, "beta": 99.81}, "sites": [["Ag", "4g", 0, 0.3124, 0], ["Ru", "4i", 0.2581, 0, 0.3872], ["O", "2c", 0, 0, 0.5], ["O", "4i", 0.4268, 0, 0.6894], ["O", "8j", 0.2261, 0.1532, 0.2147]], "relaxed_in": "r²SCAN", "starting_structure": "a calculated one from the Alexandria database"}, "ground_state": {"method": "r²SCAN", "program": "dft", "energy_above_hull_meV_per_atom": 40, "band_gap_eV": 0.38, "magnetic_order": "antiferromagnetic"}, "notes_on_the_results": {"notes": ["HSE06 can hold up moments and open a false gap in a compound of a 4d or 5d metal that is really a metal, as many ruthenates and molybdates are.", "The remaining notes are on the crystal's structure and ground state.", "The crystal lies 40 meV per atom above another structure of this formula, one built by analogy with a form of Ag₂Ir₂O₇, in space group Fd-3m.", "The ground state leaves out spin–orbit coupling, which is strong on Ru, and can change or remove the moments, and with them the order and any gap."]}, "run_times": {"this_property": ["HSE06 single point with band energies (22 atoms, 30 k-points, bands at 8 k-points, spin-polarised): 92 s on 16 vCPUs (AMD EPYC)."]}}